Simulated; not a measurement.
{"subject": "3C-SiC with Mg on 6.25% of the Si sites (3.0×10²¹ cm⁻³)", "series": ["Dopants on 6.25% of the Si sites of 3C-SiC (3.0×10²¹ cm⁻³)", "Mg on Si in 3C-SiC"], "host": {"name": "3C-SiC", "space_group": "F-43m", "conventional_vectors_ang": {"a": [4.357, 0.0, 0.0], "b": [0.0, 0.0, 4.357], "c": [0.0, -4.357, 0.0]}, "about": "Its lattice was relaxed beforehand in our DFT code, with r²SCAN.", "conduction_edge_at": "X", "valence_edge_at": "Γ"}, "cell": {"about": "One neutral dopant in a periodic cell with the undoped lattice, so the dopants form an ordered array, all of them substitutional, with no pairs, clusters or compensating defects. It doesn't show whether so much can be dissolved, or how much of it would be active in a real sample. In particular, one neutral dopant can't form a negative DX centre by taking another's electron.", "formula": "Si15C16Mg", "nearest_dopants_apart_ang": 7.5, "vectors_ang": [[-4.357, 4.357, 4.357], [4.357, -4.357, 4.357], [4.357, 4.357, -4.357]]}, "structure": {"method": "r²SCAN in VASP 6.6.1 (our patched build), on a k-mesh of 4×4×4, shifted off Γ, with our own optimiser. PBEsol first relaxed 6 starts with no symmetry in a cell of 64 atoms: the dopant on its site, with its neighbours moved out or in, with a bond broken in either of two ways, and shaken. r²SCAN then relaxed the lowest few there, each with the symmetry that it nearly had, and the best once more with no symmetry and a bond stretched. The lowest, and up to three others that might be lower at this concentration, were then relaxed in this cell. A form with less symmetry is taken only if it's lower by about 0.03 eV. In r²SCAN, a dopant whose valence differs from the replaced atom's began with a moment, and unless one is given lost it, or was lower without it. A hybrid's own relaxation, which wasn't run, might trap a carrier that this leaves free.", "site": "Si site, beside 4 C", "point_group": "-43m", "keeps_the_site's_symmetry": true, "dopant's_move_ang": 0.0, "bonds_ang": ["C 2.095", "C 2.095", "C 2.095", "C 2.095"], "moment_bohr_magnetons": 2.0, "the_replaced_atom's_bonds_ang": ["C 1.887", "C 1.887", "C 1.887", "C 1.887"], "atoms_near_the_dopant_ang": ["Mg 0.000 0.000 0.000", "C 1.210 -1.210 -1.210", "C -1.210 -1.210 1.210", "C -1.210 1.210 -1.210", "C 1.210 1.210 1.210", "Si -0.002 -2.190 2.190", "Si -0.002 2.190 -2.190", "Si -2.190 -0.002 2.190", "Si 2.190 2.190 0.002", "Si 2.190 0.002 2.190", "Si -2.190 2.190 -0.002", "Si 0.002 2.190 2.190", "Si 0.002 -2.190 -2.190", "Si 2.190 -0.002 -2.190", "Si 2.190 -2.190 -0.002", "Si -2.190 0.002 -2.190", "Si -2.190 -2.190 0.002", "C 1.076 -3.266 1.076", "C -3.266 -1.076 -1.076", "C 1.076 1.076 -3.266", "C 3.266 1.076 -1.076", "C 3.266 -1.076 1.076", "C 1.076 3.266 -1.076", "C 1.076 -1.076 3.266", "C -3.266 1.076 1.076", "C -1.076 3.266 1.076", "C -1.076 1.076 3.266", "C -1.076 -1.076 -3.266", "C -1.076 -3.266 -1.076"]}, "lattice_strain": {"method": "r²SCAN in VASP 6.6.1 (our patched build): the doped cell's stress, less the undoped cell's and corrected for the plane waves' cutoff and the forces left on its atoms, over the host's stiffness. This is the strain that would free the cell, to first order, averaged over the dopant's orientations. It includes the free carriers' own effect. The bands below are at the undoped lattice, and the gap's further change is the undoped host's under this strain, in r²SCAN.", "known_error": "Against measured lattices, for 17 dopants in Si, Ge, diamond, GaAs, GaSb and two oxides, the median error in the strain over the dopants' density was 0.25 Å³, or 9%, with every sign right, which passed our check. In those oxides, Nb's in SrTiO₃ was 1% too large, and Sn's in In₂O₃ 37% too small. It has no layered host.", "mean_linear_strain_percent": 0.736, "linear_strain_over_the_dopants'_density_ang3": 2.44, "gap's_further_change_eV": 0.014}, "bands": {"method": "Each method is a self-consistent run in VASP 6.6.1 (our patched build) on the structure above, with a Gaussian smearing of 0.08 eV and no spin–orbit coupling. Our own script unfolds its orbitals by projecting them on the host's Bloch states. A doped cell's band edge is where most of the weight of the host's edge state has gone, so the dopant's own states may lie in the gap beyond it. Where the dopant splits degenerate states, an edge or valley is the mean of those that fold onto one k-point of the cell. Changes are from the same cell with no dopant, and an edge's own shift is against the mean potential at the cores of the host's atoms beyond the dopant's neighbours. A share on an atom is that of the weight within all the atoms' spheres. Carriers count as free where over half of their orbital (or 35%, if that gives a whole number of them) lies on the host's few states nearest the edge, or nearly all on its nearest dozen, and the edge itself holds some. Two filled orbitals that share one such state evenly count as one. The plane waves reach 430 eV, with the PAW files C_GW, Mg_GW and Si_GW. Levels are from the doped cell's valence edge, and their ranges are over the k-points that were run. The dopant's own are the states with over a quarter of their weight on it, within the energies that were looked at. For these levels, an edge that isn't well defined is taken as the undoped cell's, aligned by the potential at the cores, or, in a cell with no free carriers or partly filled band, as its lowest empty level, if that is higher.", "known_error": "Which of a dopant's carriers are bound, and its own levels, weren't checked against measurements, and one dopant in a cell can't be a mixture of charge states. Mo on 6.25% of In₂O₃'s In sites has no free electrons here in HSE06, though measured Mo-doped films have 2 to 5×10²⁰ cm⁻³. In our tests on F in ZnO and Al in Si, a cutoff of 620 eV with finer grids moved the meta-GGAs' change of gap, Fermi level and mass by at most 1%. For Al in 54 atoms of Si, a finer k-mesh moved HSE06's by 3%, 1% and under 1%. The array's shape matters. For 147 dopants in two shapes of cell, scaled to one concentration, r²SCAN's change of gap differed by a median of 0.012 eV (28% of it), and for one in ten by over 0.04 eV, or more than its own size.", "HSE06, a screened hybrid": {"k_mesh": "3×3×3, through Γ", "spin": "It was started with a moment, and the array's moments are all parallel. An edge's level is the two spins' mean.", "outcome": "The dopant mixes so strongly with the host's valence band that its holes are neither clearly free nor clearly bound, so they are given no number, Fermi level or mass.", "moment_bohr_magnetons": {"in_the_dopant's_sphere": 0.06, "in_its_neighbours'": 0.76}, "undoped_gap_eV": 2.223, "conduction_edge": {"shift_eV": 0.187, "weight_kept_percent": 97, "on_the_dopant_percent": 1.9, "minority_spin_over_majority_eV": 0.015}, "valence_edge": {"note": "It isn't well defined, since the dopant spreads its weight over levels that lie well apart.", "split_in_the_minority_spin_between": [{"shift_eV": -0.361, "weight_percent": 56}, {"shift_eV": 1.103, "weight_percent": 40}]}, "gap_between_the_cell's_filled_and_empty_bands_at_the_k_points_run_eV": -0.39, "impurity_bands_in_the_gap": [{"spin": "minority", "range_at_its_few_k_points_eV": [0.25, 1.1], "on_the_dopant_percent": 7, "on_its_neighbours_percent": 52, "can_hold_electrons": 1}, {"spin": "minority", "range_at_its_few_k_points_eV": [0.71, 1.1], "on_the_dopant_percent": 6, "on_its_neighbours_percent": 48, "can_hold_electrons": 2}], "energies_looked_at_eV": [-1.1, 5.9], "notes": ["The cell's own gap is negative, as its filled and empty bands overlap.", "Its k-mesh is too coarse to give a wide band's mean level or filling, and may part one such band into several entries."]}, "r²SCAN, a meta-GGA": {"k_mesh": "6×6×6, shifted off Γ", "spin": "It was started with a moment, and the array's moments are all parallel. An edge's level is the two spins' mean.", "outcome": "The dopant mixes so strongly with the host's valence band that its holes are neither clearly free nor clearly bound, so they are given no number, Fermi level or mass.", "moment_bohr_magnetons": {"in_the_dopant's_sphere": 0.06, "in_its_neighbours'": 0.74}, "undoped_gap_eV": 1.72, "conduction_edge": {"shift_eV": 0.197, "weight_kept_percent": 96, "on_the_dopant_percent": 1.7, "minority_spin_over_majority_eV": 0.028}, "valence_edge": {"note": "It isn't well defined, since the dopant spreads its weight over levels that lie well apart.", "split_in_the_minority_spin_between": [{"shift_eV": -0.378, "weight_percent": 49}, {"shift_eV": 0.696, "weight_percent": 47}]}, "impurity_bands_in_the_gap": [{"spin": "minority", "mean_eV": 0.08, "range_eV": [-0.11, 0.7], "filled_percent": 91, "on_the_dopant_percent": 6, "on_its_neighbours_percent": 51, "can_hold_electrons": 1}, {"spin": "minority", "mean_eV": 0.48, "range_eV": [0.32, 0.7], "filled_percent": 5, "on_the_dopant_percent": 5, "on_its_neighbours_percent": 46, "can_hold_electrons": 2}], "energies_looked_at_eV": [-1.1, 5.4]}, "TASK, a meta-GGA made for band gaps": {"k_mesh": "6×6×6, shifted off Γ", "spin": "It was started with a moment, and the array's moments are all parallel. An edge's level is the two spins' mean.", "outcome": "The dopant mixes so strongly with the host's valence band that its holes are neither clearly free nor clearly bound, so they are given no number, Fermi level or mass.", "moment_bohr_magnetons": {"in_the_dopant's_sphere": 0.05, "in_its_neighbours'": 0.78}, "undoped_gap_eV": 1.99, "conduction_edge": {"shift_eV": 0.216, "weight_kept_percent": 96, "on_the_dopant_percent": 1.5, "minority_spin_over_majority_eV": 0.009}, "valence_edge": {"note": "It isn't well defined, since the dopant spreads its weight over levels that lie well apart.", "split_in_the_minority_spin_between": [{"shift_eV": -0.385, "weight_percent": 45}, {"shift_eV": 0.687, "weight_percent": 51}]}, "impurity_bands_in_the_gap": [{"spin": "minority", "mean_eV": 0.46, "range_eV": [0.28, 0.69], "filled_percent": 5, "on_the_dopant_percent": 5, "on_its_neighbours_percent": 46, "can_hold_electrons": 2}], "energies_looked_at_eV": [-1.1, 5.7]}, "LAK, a meta-GGA made for gaps and bonding": {"k_mesh": "6×6×6, shifted off Γ", "spin": "It was started with a moment, and the array's moments are all parallel. An edge's level is the two spins' mean.", "outcome": "The dopant mixes so strongly with the host's valence band that its holes are neither clearly free nor clearly bound, so they are given no number, Fermi level or mass.", "moment_bohr_magnetons": {"in_the_dopant's_sphere": 0.06, "in_its_neighbours'": 0.75}, "undoped_gap_eV": 2.134, "conduction_edge": {"shift_eV": 0.186, "weight_kept_percent": 97, "on_the_dopant_percent": 1.7, "minority_spin_over_majority_eV": -0.007}, "valence_edge": {"note": "It isn't well defined, since the dopant spreads its weight over levels that lie well apart.", "split_in_the_minority_spin_between": [{"shift_eV": -0.37, "weight_percent": 49}, {"shift_eV": 0.725, "weight_percent": 47}]}, "impurity_bands_in_the_gap": [{"spin": "minority", "mean_eV": 0.12, "range_eV": [-0.06, 0.72], "filled_percent": 90, "on_the_dopant_percent": 6, "on_its_neighbours_percent": 52, "can_hold_electrons": 1}, {"spin": "minority", "mean_eV": 0.51, "range_eV": [0.35, 0.72], "filled_percent": 5, "on_the_dopant_percent": 5, "on_its_neighbours_percent": 47, "can_hold_electrons": 2}], "energies_looked_at_eV": [-1.1, 5.8]}}, "run_times": ["PBEsol relaxation of a doped cell in VASP, 6 runs (64 atoms): 161 to 268 s each on 8 vCPUs (AMD EPYC).", "r²SCAN relaxation of a doped cell in VASP (64 atoms): 323 s on 16 vCPUs (AMD EPYC).", "r²SCAN relaxation of a doped cell in VASP (64 atoms): 1,446 s on 32 vCPUs (AMD EPYC).", "r²SCAN relaxation of a doped cell in VASP (32 atoms): 456 s on 8 vCPUs (AMD EPYC).", "r²SCAN stress of the doped cell in VASP (32 atoms): 521 s on 8 vCPUs (Intel Xeon).", "r²SCAN stress of the undoped cell in VASP (32 atoms): 257 s on 8 vCPUs (AMD EPYC).", "r²SCAN bands of the doped cell in VASP (32 atoms): 218 s on 16 vCPUs (Intel Xeon).", "r²SCAN bands of the undoped cell in VASP (32 atoms): 276 s on 8 vCPUs (AMD EPYC).", "r²SCAN bands of the undoped cell with carriers in a uniform background in VASP (32 atoms): 284 s on 8 vCPUs (AMD EPYC).", "TASK bands of the doped cell in VASP (32 atoms): 353 s on 16 vCPUs (AMD EPYC).", "TASK bands of the undoped cell in VASP (32 atoms): 304 s on 8 vCPUs (AMD EPYC).", "TASK bands of the undoped cell with carriers in a uniform background in VASP (32 atoms): 198 s on 8 vCPUs (AMD EPYC).", "LAK bands of the doped cell in VASP (32 atoms): 278 s on 16 vCPUs (Intel Xeon).", "LAK bands of the undoped cell in VASP (32 atoms): 337 s on 8 vCPUs (AMD EPYC).", "LAK bands of the undoped cell with carriers in a uniform background in VASP (32 atoms): 338 s on 8 vCPUs (AMD EPYC).", "HSE06 bands of the doped cell in VASP (32 atoms): 861 s on 32 vCPUs (Intel Xeon).", "HSE06 bands of the undoped cell in VASP (32 atoms): 703 s on 32 vCPUs (AMD EPYC).", "HSE06 bands of the undoped cell with carriers in a uniform background in VASP (32 atoms): 733 s on 32 vCPUs (AMD EPYC)."]}